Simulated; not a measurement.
{"material": "amorphous Sb₁₉Ge₇Te₄₄S₃₀", "family": "selector and phase-change alloys", "design": {"base": "Te", "second": "Ge", "second_percent": 7, "third": "S", "third_percent": 30, "fourth": "Sb", "fourth_percent": 19}, "nominal_atomic_percent": {"Ge": 7.0, "S": 30.0, "Sb": 19.0, "Te": 44.0}, "method": "A learned potential (a NEP) cooled 6 melts of about 100 atoms (starting temperature 1200 K) at 0.7 K/ps, under 0.3 GPa, and another, PET-MAD, annealed them. r²SCAN+rVV10 then relaxed each glass's atoms and volume at 0 K. The melts were cooled under a load, which was chosen to bring six trial glasses near their measured densities. So fast a quench leaves more disorder than a real glass has, and the composition may really crystallise or unmix. The cells were relaxed in r²SCAN+rVV10 at one k-point, without spin, first by VASP and then more tightly by our DFT code, which moved a cell's atoms by up to 0.26 Å. The density, the neighbours, the spectrum and HSE06's levels are our DFT code's, of the cells as it left them. The moduli, the formation energy and any dielectric constant are VASP's, of the cells as VASP had left them. A cell counts as relaxed if no force is over 0.15 eV/Å. A learned potential proposes how the ions follow a strain or a field, and directions in which it slides are pinned. That can leave one cell's modulus a fifth too high. The moduli are Voigt's averages, an upper bound. Neighbours are counted within 0.4 Å of the sum of their covalent radii but not across four-membered rings, and their means are over the atoms. The mean bond length averages each kind of bond's median. The formation energy is from the elements' crystals and molecules, whose runs had their own cutoff and k-meshes, with no correction. The electrons' responses are plain r²SCAN's. The spectrum is our DFT code's, of independent electrons on a 2×2×2 mesh, with the empty bands raised by HSE06's shift. Tauc's line is fitted where α is 100,000 to 400,000 per cm. The index is at 1550 nm, from that spectrum alone. The index leaves out the defects' absorption, below the Tauc gap or under 0.25 eV in r²SCAN. From that cut up to the foot of the range of Tauc's fit, or to 0.2 eV above the cut if that is higher, ε₂ is capped by a curve of Tauc's form, (1 − cut/E)², which is scaled to meet the spectrum there, so that ε₂ falls to zero with no step. That shape is a choice. The index's standard error holds the cut and the cap still. A nearly gapless cell's index can be a fifth from the others'. The gap between a cell's HSE06 levels is left out where its gap at Γ in r²SCAN+rVV10 is under 0.25 eV, as such a cell may have a lower state with spin. In plain r²SCAN the mean gap of the cells whose HSE06 gaps are given is 0.60 eV at Γ, but 0.43 eV on the spectrum's mesh, so a gap at Γ can overstate a cell's band gap.", "check_against_measurements": {"summary": "Against measurements on chalcogenide films and glasses, this method's mean error, and its root-mean-square error in a change, were: density 3% low and 4% (32 cases, and 1 with no value); Young's modulus 14% low and 20% (32 cases); index 7% high and 11% (18 cases); dielectric constant κ 4% high and 24% (8 cases, and 2 with no value); Tauc gap 22% low and 29% (27 cases). Over amorphous materials of all sorts, they were 1% high and 2% for 50 bond lengths, and 1% high and 13% for 53 coordination numbers. Between like materials the Tauc gap did no better than predicting no change. There were too few cases to judge dielectric constant κ. No formation energy or thermal conductivity was compared. The check didn't have the cap on the spectrum, or our DFT code's relaxation, spectra and levels, so the errors with those are untested.", "properties": {"density": {"bar": "met", "least_change_taken_as_resolved": "10%"}, "Young's modulus": {"bar": "missed, with an error in a change of 20%, against a bar of 13% and 44% for predicting no change", "least_change_taken_as_resolved": "22%"}, "refractive index": {"bar": "missed, with an error in a change of 11%, against a bar of 3.5% and 22% for predicting no change", "least_change_taken_as_resolved": "13%"}, "mean bond length": {"bar": "missed, with an error in a change of 2.7% among films, against a bar of 2% and 22% for predicting no change", "least_change_taken_as_resolved": "4%"}, "mean coordination number": {"bar": "missed, with an error in a change of 13% (15% among films), against a bar of 10% and 69% for predicting no change", "least_change_taken_as_resolved": "17%"}}, "failed": {"Tauc gap, between like materials": "an error in a change of 29%, against a bar of 9% and 24% for predicting no change"}}, "density_g_per_cm3": {"mean": 4.88, "standard_error": 0.027, "cells": 6}, "youngs_modulus_gpa": null, "refractive_index": {"mean": 3.597, "standard_error": 0.061, "cells": 6}, "tauc_gap_ev": {"mean": 0.849, "standard_error": 0.045, "cells": 6}, "mean_coordination": {"mean": 2.427, "standard_error": 0.019, "cells": 6}, "mean_bond_length_angstrom": {"mean": 2.607, "standard_error": 0.005, "cells": 6}, "formation_energy_ev_per_atom": {"mean": -0.073, "standard_error": 0.004, "cells": 6}, "reuss_lower_bound_on_youngs_modulus_gpa": null, "neighbours": {"Ge": {"S": {"number": 3.095, "median_distance_angstrom": 2.23}, "Sb": {"number": 0.024, "median_distance_angstrom": 2.752}, "Te": {"number": 0.881, "median_distance_angstrom": 2.606}}, "S": {"Ge": {"number": 0.722, "median_distance_angstrom": 2.23}, "Sb": {"number": 1.228, "median_distance_angstrom": 2.494}, "Te": {"number": 0.061, "median_distance_angstrom": 2.447}}, "Sb": {"S": {"number": 1.939, "median_distance_angstrom": 2.494}, "Te": {"number": 1.193, "median_distance_angstrom": 2.888}}, "Te": {"Ge": {"number": 0.14, "median_distance_angstrom": 2.606}, "S": {"number": 0.042, "median_distance_angstrom": 2.447}, "Sb": {"number": 0.515, "median_distance_angstrom": 2.888}, "Te": {"number": 1.455, "median_distance_angstrom": 2.8}}}, "spectrum": {"note": "Near and below the gap it includes the defect states that so fast a quench leaves. There one cell's transition can dominate, and so coarse a mesh can exaggerate it.", "photon_energy_ev": [0.3, 0.8, 1.3, 1.8, 2.3, 2.8, 3.3, 3.8], "epsilon_2": [0.0, 3.166, 3.876, 8.102, 10.972, 12.552, 12.494, 11.317]}, "each_cells_hse06_gap_between_levels_at_gamma_ev": [null, 0.555, 0.881, 0.419, 1.052, 1.383], "hse06_shift_of_the_spectrum_ev": 0.335, "each_cells_refractive_index": [3.688, 3.635, 3.625, 3.446, 3.789, 3.385], "notes_on_the_results": {"why_null": "Values of youngs_modulus_gpa and reuss_lower_bound_on_youngs_modulus_gpa that aren't known to be sound are left out.", "remarks": ["Cell 1 gave no response to a field. As VASP had left it, its gap in r²SCAN is under 0.25 eV, which is too narrow for a finite field.", "Cell 2 gave no response to a field. As VASP had left it, its gap in r²SCAN is under 0.25 eV, which is too narrow for a finite field.", "Cell 4 gave no response to a field. As VASP had left it, its ε∞ was very uneven or far too large, as a level in the gap can make it, and is left out.", "HSE06's highest filled and lowest empty levels at Γ may be a defect's.", "HSE06's shift is how much further apart it puts the six levels on each side of the gap, on average, than r²SCAN does.", "Tauc's line is fitted to the cells' mean r²SCAN spectrum of independent electrons, raised by HSE06's shift, where α is 100,000 to 400,000 cm⁻¹.", "The cells that have a spectrum have a mean density of 4.880 g/cm³.", "The index depends on the place and the shape of its cut. With a linear ramp from 0.2 eV below the cut to 0.2 eV above it, in place of the cap, it would be 3.719."]}, "run_times": ["melt and quench on a learned NEP in LAMMPS, and an anneal on PET-MAD-S 1.6, 6 runs (97 to 103 atoms): 1,290 to 1,714 s each on 4 vCPUs (AMD EPYC).", "r²SCAN+rVV10 relaxation in our DFT code, 6 runs (97 to 103 atoms): 76 to 118 s each on 8 vCPUs (AMD EPYC).", "r²SCAN optical spectrum and HSE06 levels in our DFT code, 6 runs (97 to 103 atoms): 135 to 201 s each on 16 vCPUs (AMD EPYC, Intel Xeon)."]}